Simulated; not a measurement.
{"formula": "Sc4MgRhIr2", "space_group": "R-3m", "property": "relaxed structure and formation energy", "method": {"name": "r²SCAN", "program": "dft", "known_error": "On alloys and other crystals with few anions or none in our tests, it missed measured formation enthalpies by 0.05 eV per atom and volumes by 1.5% on average. Its competing phases and elements may have used one too. Put on one zero, their energies agreed within 0.13 meV per atom in nine of ten, but about one magnetic run in fifty ended in another state."}, "notes": ["A learned potential took the relaxation's first steps, and DFT finished it. No distortion of lower symmetry was looked for, except any that an order of spins or orbitals brings, so the crystal may be unstable against one.", "The values with spin–orbit coupling rest on a further run, with no atom moved. All the others leave it out.", "The hull is built from a list of measured and predicted phases of these elements, in the same method. Most of those were relaxed by a learned potential and then loosely by DFT, which in a few left the potential's cell as it was.", "In our tests the cohesive energies of 22 transition metals missed by 0.4 eV per atom on average, and a compound carries its elements' errors in proportion.", "The states at the Fermi level are averaged over about 0.1 eV.", "A label such as Sc1 counts that element's sites, in the structure's order.", "Our list of phases has no other structure of this formula, so none was compared."], "values": {"formation_energy_eV_per_atom": -0.893, "energy_above_hull_meV_per_atom": 0, "cohesive_energy_eV_per_atom": 5.58, "band_gap_eV": 0.0, "states_at_fermi_level_per_eV_per_atom": 0.31, "unenhanced_sommerfeld_coefficient_mJ_per_K2_per_mol_of_atoms": 0.73, "density_g_per_cm3": 8.22, "volume_Å3_per_atom": 17.46, "magnetic_order": "none", "formation_energy_with_spin_orbit_eV_per_atom": -0.887, "band_gap_with_spin_orbit_eV": 0.0, "states_at_fermi_level_with_spin_orbit_per_eV_per_atom": 0.31, "dimensions_of_bonding": 3, "is_polar": false, "nearest_neighbours_Å": {"Sc–Rh": 2.73, "Sc–Ir": 2.78, "Sc–Mg": 2.87}, "neighbours": {"Sc1": "3 Rh at 2.80 Å, 4 Ir (1 at 2.80 and 3 at 2.88 Å), 1 Mg at 2.94 Å and 6 Sc (3 at 3.17 and 3 at 3.26 Å)", "Sc2": "1 Rh at 2.73 Å, 4 Ir (3 at 2.78 and 1 at 2.91 Å), 3 Mg at 2.87 Å and 6 Sc (3 at 3.26 and 3 at 3.40 Å)", "Mg": "8 Sc (6 at 2.87 and 2 at 2.94 Å) and 6 Ir at 3.24 Å", "Rh": "8 Sc (2 at 2.73 and 6 at 2.80 Å) [cube]", "Ir": "8 Sc at 2.78 to 2.91 Å and 3 Mg at 3.24 Å"}, "shortest_distances_of_other_pairs_Å": {"Rh–Ir": 3.3}, "lowest_mixture_of_other_formulas": [{"formula": "Sc4MgIr3", "space_group": "R-3m", "share_of_atoms": 0.588, "formation_energy_eV_per_atom": -0.906, "structure_is_by_analogy": true}, {"formula": "ScRh", "space_group": "Pm-3m", "share_of_atoms": 0.25, "formation_energy_eV_per_atom": -1.075, "structure_is_from": "the Materials Project"}, {"formula": "Sc11Ir4", "space_group": "Fm-3m", "share_of_atoms": 0.11, "formation_energy_eV_per_atom": -0.746, "structure_is_from": "the Materials Project"}, {"formula": "Mg", "share_of_atoms": 0.051}], "energy_above_that_mixture_meV_per_atom": -9}, "structure": {"cell": {"a": 4.61, "c": 22.766}, "sites": [["Sc", "6c", 0, 0, 0.129], ["Sc", "6c", 0, 0, 0.38], ["Mg", "3a", 0, 0, 0], ["Rh", "3b", 0, 0, 0.5], ["Ir", "6c", 0, 0, 0.2521]], "relaxed_in": "r²SCAN", "before_relaxation": {"source": "a calculated one from the Alexandria database", "space_group": "R-3m", "cell": {"a": 4.64, "c": 22.806}, "sites": [["Sc", "6c", 0, 0, 0.129], ["Sc", "6c", 0, 0, 0.3797], ["Mg", "3a", 0, 0, 0], ["Rh", "3b", 0, 0, 0.5], ["Ir", "6c", 0, 0, 0.2524]]}}, "notes_on_the_results": {"notes": ["The formation energy is relative to hcp Sc (ferromagnetic in r²SCAN, unlike the real metal; the moments lower it by about 40 meV per atom), hcp Mg, fcc Rh and fcc Ir.", "The relaxed crystal is itself among the listed phases, one from Alexandria.", "No lower state came from starting with parallel spins."]}, "run_times": {"relaxation_and_ground_state": ["The learned potential PET-MAD, first guess at the structure, which DFT may not use (8 atoms): 11 s on 4 vCPUs (AMD EPYC).", "r²SCAN single point, 5 runs (8 atoms): from 7 s (64 k-points, spin-polarised) to 20 s (784 k-points) on 4 vCPUs (AMD EPYC), summing to 61 s.", "r²SCAN relaxation (8 atoms, 256 k-points, 5 steps): 15 s on 4 vCPUs (AMD EPYC).", "r²SCAN relaxation (8 atoms, 784 k-points, 5 steps): 20 s on 16 vCPUs (AMD EPYC).", "r²SCAN single point with band energies (8 atoms, 392 k-points, bands at 154 k-points): 17 s on 4 vCPUs (AMD EPYC).", "r²SCAN single point with density of states (8 atoms, 196 k-points, 1,568-point k-mesh for the density of states): 16 s on 4 vCPUs (AMD EPYC).", "r²SCAN+SOC single point with density of states (8 atoms, 196 k-points, 1,568-point k-mesh for the density of states): 18 s on 16 vCPUs (AMD EPYC).", "Together these used 18 vCPU-minutes."]}}